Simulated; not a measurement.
{"formula": "Sr6Nb7O21", "space_group": "R-3", "property": "surface energy and work function", "of": {"face": "(1 0 -1 1)", "terminations": ["O, with NbO2 at 0.44 Å beneath it as cut", "NbO2, with SrO at 0.43 Å, NbO2 at 0.90 Å, SrO at 1.32 Å, NbO2 at 1.76 Å and SrO at 2.24 Å beneath it as cut"]}, "method": {"name": "r²SCAN on a slab", "program": "dft", "known_error": "In our r²SCAN tests, work functions were 0.2 eV too low on average and up to 0.7 (37 faces of 16 crystals), and five elements' mean surface energies within 21% of measurement; compounds' are untested."}, "notes": ["The surface stress is rough: in our test on one face of a metal, it went from 0.8 to 1.9 N/m with the mesh and the thickness.", "The cut breaks 18.9 Sr–O (2.79 to 2.88 Å) and 9.5 Nb–O (1.99 to 2.02 Å) bonds per nm², for the two new faces together.", "The slab's two sides differ, so its energy and stress are their means, and any pair of numbers is in the order of the terminations.", "The slab is bare and stoichiometric. A learned potential (PET-OMat) chose its cut and starting positions, from which r²SCAN relaxed it, with its middle held. A reconstruction may have been missed, and no other thickness was tried."], "caution": "Some of these results are doubtful; see the notes after them.", "structure": {"cell": {"a": 15.024, "c": 6.953}, "sites": [["Sr", "18f", 0.0463, 0.2347, 0.1708], ["Nb", "3a", 0, 0, 0], ["Nb", "18f", 0.0471, 0.2364, 0.6667], ["O", "9d", 0.5, 0, 0.5], ["O", "18f", 0.0255, 0.1224, 0.8411], ["O", "18f", 0.0247, 0.6205, 0.8292], ["O", "18f", 0.0745, 0.8533, 0.4977]], "relaxed_in": "r²SCAN", "starting_structure": "a calculated one from the Materials Project", "slab": {"atoms": 68, "thickness_A": 12.3, "surface_cell": {"a": 8.98, "b": 8.98, "gamma": 113.6}}}, "values": {"mean_surface_energy_J_per_m2": 1.44, "work_function_eV": [2.88, 2.68], "mean_tensile_surface_stress_averaged_over_directions_N_per_m": 0.4, "outer_atoms_move_out_from_slab_middle_A": [{"O": 0.59}, {"O": -0.24, "Nb": -0.36}]}, "ground_state": {"method": "r²SCAN", "program": "dft", "energy_above_hull_meV_per_atom": 4, "magnetic_order": "none"}, "notes_on_the_results": {"notes": ["Relaxing moves O atoms by up to 1.5 Å, so the values are of a face that has rearranged, and may no longer end as it was cut.", "Another cut of this face gives 1.45 J/m², as the mean of its two sides.", "The remaining notes are on the crystal's structure and ground state.", "The ground state's Fermi level lies about 0.9 eV above a gap of about 2.7 eV, with 5 electrons between them for every 34 atoms."]}, "run_times": {"this_property": ["The learned potential PET-OMat, first guess at the structure, which DFT may not use (34 atoms): 8 s on 4 vCPUs (Intel Xeon).", "The learned potential PET-OMat, screening and relaxations of candidate slabs, 4 runs: from 94 s (at most 112 atoms, 1 face) to 13 min (at most 200 atoms, 9 faces) on 16 vCPUs, summing to 20 min.", "r²SCAN relaxation in a fixed cell (102 atoms, 15 k-points, cell with vacuum, 6 steps): 10 s on one H100 GPU.", "r²SCAN single point, 2 runs: 2.0 min (34 atoms, 595 k-points) and 5.9 min (102 atoms, 35 k-points, cell with vacuum) on 16 vCPUs (AMD EPYC).", "r²SCAN single point (34 atoms, 539 k-points): 4.8 min on 4 vCPUs (AMD EPYC).", "r²SCAN relaxation in a fixed cell, 4 runs (68 atoms, cell with vacuum): from 5.0 min (30 k-points, 8 steps) to 19 min (25 k-points, 20 steps) on 16 vCPUs (Intel Xeon), summing to 41 min.", "r²SCAN single point, 5 runs: from 89 s (34 atoms, 504 k-points) to 6.0 min (68 atoms, 56 k-points, cell with vacuum) on 16 vCPUs, summing to 21 min.", "Together these used 24 vCPU-hours and 10 s of an H100.", "These runs were for 5 cuts of its faces together."]}}